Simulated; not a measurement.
{"material": "amorphous Ca₀.₆Si₀.₄O₁.₄ on monolayer WSe₂", "family": "amorphous insulators on monolayer channels", "design": {"channel": "WSe2", "host": "Ca", "guest": "Si", "share": 0.4, "nitrogen": 0}, "what": "one periodic stack of amorphous Ca₀.₆Si₀.₄O₁.₄ and monolayer WSe₂, with two interfaces", "formula": "Ca33W12H8O81Se24Si22", "method": "A stack is periodic, with one perfect trigonal prismatic sheet of 12 formula units between the two faces of a film of the insulator. The film was melted and quenched alone by the learned potential PET-MAD, with every mass set to 25 u, and four hydrogens on each face, which extra anions balance (two H₂O in an oxide). Restraints kept it within 21 Å, the anions apart, and each hydrogen on an anion near its face. That potential, with D3's dispersion, laid the sheet on the film and set the stack's height. Then r²SCAN+rVV10 relaxed its atoms for up to about eight steps at Γ, and r²SCAN at one other k-point lined up the sheet and the film's middle by the potentials at their atoms. The insulator's edges are medians over 6 cells of the glass alone, which PET-MAD quenched and r²SCAN relaxed. They are from PBE0 with 1/ε∞ of exact exchange, in one snapshot of PET-MAD's zero-point and 300 K vibrations. The sheet is cut from the 2H crystal, as r²SCAN+rVV10 relaxes that. Its edges are the free sheet's in HSE06, each moved as spin–orbit coupling moves r²SCAN's. The code is our DFT code, but for the crystal, the spin–orbit shifts and the glass's ε∞, which are VASP's.", "check_against_measurements": {"summary": "This method failed its check, against 20 barriers for holes by photoemission on MoS₂ and WS₂ of one or more layers. A change of insulator was 1.31 eV off (root mean square), where 0.5 was allowed and predicting no change gives 1.28. The values were 1.0 eV off, and the worst, one each of TiO₂ and ZnO, 2.5 eV. Three changes of channel on silica were 0.95 eV off, against 0.57. Six conduction edges by internal photoemission were from 0.4 eV too low to 1.4 eV too high. These figures are from before hydrogen was tethered to the anions in the melt. The channel's gap, which the barrier for electrons subtracts, is unchecked, as are the density, the permittivity and the bonds.", "properties": {}}, "caveats": ["The barriers rest on the dipoles of the film's faces, which the potential and the assumed amount of hydrogen set, and the standard errors leave that out. The potential feels no long-range field, and nothing keeps a film unpolarised. So a stack's barriers are for the film's middle, between faces whose own can differ by 2 eV. An insulator that is grown on a sheet may meet it quite differently, and its screening of the sheet's gap isn't included.", "A stack has a gap if r²SCAN gives it over 0.3 eV at its one k-point. The others are averaged in, and the mean is unsound if they are the majority.", "By our own rule, a cell is partly crystallised if its cations' strongest Bragg peak is over half a perfect crystal's. Glassy ones have 0.15 to 0.4 of it, and some lie between.", "The hybrid's gaps of these glasses can miss those of real films by about 2 eV either way. Silica's is 9.9 eV against a measured 8.9 (Afanas'ev and Stesmans, 2000).", "The quick quench leaves defects in some films, such as molecules of water, or silicon with under four anions."], "this_stack": {"electron_barrier_ev": 2.421, "hole_barrier_ev": 2.592, "r2scan_gap_at_one_k_point_ev": 2.288}, "mean_of_all_stacks": {"electron_barrier_ev": 2.675, "hole_barrier_ev": 2.337, "percent_with_a_gap": 100.0}, "partly_crystallised": false, "strongest_bragg_peak_of_the_cations": 0.163, "closest_pair_across_without_hydrogen": {"atoms": "Se–O", "angstrom": 3.21}, "hydrogens_on_no_anion": 0, "quench_ps": 15.3, "structure_from_learned_potential": {"lattice_angstrom": [[11.424, 0.0, 0.0], [-5.712, 9.894, 0.0], [0.0, 0.0, 27.288]], "sites_fractional": [["W", 0.1904, 0.6587, 0.047], ["Se", 0.8564, 0.3246, 0.986], ["Se", 0.8562, 0.3264, 0.1079], ["W", 0.3569, 0.9937, 0.0469], ["Se", 0.0246, 0.6589, 0.986], ["Se", 0.023, 0.6587, 0.1074], ["W", 0.1898, 0.1594, 0.0469], ["Se", 0.8562, 0.8269, 0.9857], ["Se", 0.8554, 0.8245, 0.1073], ["W", 0.3568, 0.492, 0.0462], ["Se", 0.023, 0.1585, 0.9866], ["Se", 0.0231, 0.1587, 0.1083], ["W", 0.5236, 0.8258, 0.0468], ["Se", 0.1882, 0.4897, 0.9865], ["Se", 0.1903, 0.4918, 0.1075], ["W", 0.5224, 0.3248, 0.0461], ["Se", 0.1898, 0.993, 0.9859], ["Se", 0.189, 0.9922, 0.1076], ["W", 0.6889, 0.6594, 0.0458], ["Se", 0.3562, 0.3251, 0.985], ["Se", 0.3571, 0.3261, 0.1072], ["W", 0.856, 0.9926, 0.0472], ["Se", 0.5222, 0.6593, 0.9851], ["Se", 0.523, 0.6584, 0.1072], ["W", 0.6896, 0.159, 0.047], ["Se", 0.3574, 0.8271, 0.9866], ["Se", 0.3562, 0.8258, 0.1077], ["W", 0.8569, 0.4918, 0.0462], ["Se", 0.5237, 0.1585, 0.9857], ["Se", 0.523, 0.1603, 0.1078], ["W", 0.0228, 0.8259, 0.0465], ["Se", 0.6895, 0.4916, 0.9851], ["Se", 0.6903, 0.4931, 0.106], ["W", 0.022, 0.3242, 0.0473], ["Se", 0.6903, 0.9929, 0.986], ["Se", 0.6892, 0.9925, 0.1081], ["O", 0.0245, 0.9722, 0.6988], ["Ca", 0.6411, 0.8928, 0.3855], ["Si", 0.5056, 0.6248, 0.7772], ["Si", 0.0767, 0.2805, 0.538], ["Ca", 0.3182, 0.2698, 0.7457], ["O", 0.135, 0.5295, 0.2185], ["Ca", 0.4677, 0.2692, 0.6063], ["Si", 0.7607, 0.2304, 0.3832], ["O", 0.1787, 0.6292, 0.5699], ["O", 0.2261, 0.1536, 0.4784], ["O", 0.9866, 0.7098, 0.5986], ["Si", 0.6022, 0.1684, 0.8429], ["O", 0.3624, 0.6155, 0.7955], ["O", 0.7769, 0.2292, 0.4441], ["O", 0.9571, 0.2406, 0.6782], ["O", 0.8422, 0.4646, 0.6373], ["O", 0.1926, 0.4336, 0.5217], ["O", 0.2213, 0.8773, 0.8673], ["O", 0.4791, 0.4853, 0.7498], ["O", 0.4607, 0.9511, 0.749], ["Si", 0.008, 0.0068, 0.7565], ["Ca", 0.5075, 0.0588, 0.5175], ["Ca", 0.33, 0.7187, 0.7203], ["Ca", 0.7672, 0.8492, 0.6878], ["O", 0.4927, 0.7154, 0.5216], ["Ca", 0.3696, 0.8253, 0.8303], ["Si", 0.894, 0.6244, 0.6431], ["O", 0.4504, 0.49, 0.3583], ["O", 0.8514, 0.0164, 0.6218], ["O", 0.4847, 0.8739, 0.4481], ["Ca", 0.4071, 0.9815, 0.3848], ["O", 0.2497, 0.6486, 0.8836], ["Si", 0.4226, 0.7253, 0.4715], ["Ca", 0.82, 0.5962, 0.3842], ["O", 0.5244, 0.1745, 0.6929], ["O", 0.0756, 0.1984, 0.324], ["O", 0.1484, 0.7074, 0.7665], ["O", 0.9741, 0.6837, 0.6961], ["O", 0.4549, 0.6239, 0.436], ["O", 0.1297, 0.1765, 0.5571], ["O", 0.2636, 0.1731, 0.3874], ["Ca", 0.8404, 0.7505, 0.8142], ["O", 0.9944, 0.5047, 0.5001], ["O", 0.7418, 0.3598, 0.3741], ["Si", 0.8899, 0.2763, 0.8415], ["O", 0.8219, 0.0214, 0.4345], ["O", 0.6094, 0.2806, 0.5389], ["O", 0.8729, 0.662, 0.882], ["O", 0.5961, 0.7319, 0.6267], ["O", 0.2556, 0.6544, 0.4756], ["Ca", 0.2575, 0.0902, 0.8431], ["Ca", 0.8089, 0.3197, 0.5645], ["O", 0.3153, 0.2807, 0.6626], ["O", 0.0767, 0.9194, 0.5254], ["O", 0.086, 0.4471, 0.3112], ["Ca", 0.0686, 0.471, 0.64], ["O", 0.5641, 0.7474, 0.737], ["Ca", 0.6804, 0.9815, 0.7757], ["Si", 0.165, 0.7712, 0.3375], ["Ca", 0.0436, 0.3284, 0.7525], ["O", 0.4507, 0.2755, 0.2888], ["Ca", 0.5414, 0.4181, 0.8399], ["O", 0.2863, 0.2985, 0.2308], ["O", 0.3393, 0.0909, 0.765], ["O", 0.494, 0.2043, 0.8648], ["O", 0.6365, 0.0887, 0.365], ["O", 0.6074, 0.2061, 0.7819], ["Ca", 0.136, 0.5536, 0.3976], ["O", 0.6198, 0.7456, 0.3325], ["O", 0.2198, 0.931, 0.3317], ["O", 0.0281, 0.4197, 0.8333], ["O", 0.0358, 0.682, 0.3738], ["O", 0.4674, 0.9148, 0.5783], ["Si", 0.0527, 0.5328, 0.268], ["O", 0.9993, 0.3024, 0.5822], ["O", 0.3233, 0.3191, 0.8366], ["O", 0.5406, 0.4958, 0.5917], ["O", 0.9851, 0.2164, 0.4882], ["O", 0.6892, 0.5567, 0.32], ["O", 0.7614, 0.649, 0.6475], ["O", 0.2869, 0.758, 0.3639], ["O", 0.0966, 0.1699, 0.7611], ["Si", 0.1832, 0.0755, 0.5313], ["O", 0.2798, 0.5593, 0.6645], ["Ca", 0.2409, 0.4547, 0.857], ["O", 0.4852, 0.5312, 0.2668], ["Si", 0.5692, 0.593, 0.3195], ["Si", 0.3454, 0.2094, 0.4372], ["O", 0.4475, 0.1518, 0.4444], ["O", 0.94, 0.204, 0.8829], ["O", 0.2194, 0.409, 0.4102], ["O", 0.5616, 0.3952, 0.2108], ["Si", 0.9957, 0.6069, 0.7449], ["Si", 0.9973, 0.2783, 0.314], ["O", 0.0649, 0.9337, 0.7932], ["O", 0.9824, 0.4708, 0.722], ["Ca", 0.5162, 0.9928, 0.6547], ["O", 0.1233, 0.6901, 0.2844], ["Si", 0.8199, 0.1181, 0.6531], ["Ca", 0.0436, 0.6345, 0.853], ["Ca", 0.9186, 0.7016, 0.5184], ["Si", 0.6625, 0.6476, 0.6024], ["O", 0.8977, 0.222, 0.2666], ["O", 0.3085, 0.0875, 0.5634], ["Ca", 0.0934, 0.1519, 0.6448], ["Ca", 0.2314, 0.1297, 0.3089], ["O", 0.429, 0.3802, 0.4448], ["Ca", 0.1746, 0.8962, 0.7206], ["O", 0.9107, 0.2579, 0.3658], ["O", 0.2889, 0.8464, 0.6642], ["Ca", 0.688, 0.3765, 0.2902], ["O", 0.7139, 0.0229, 0.6958], ["Ca", 0.3859, 0.6953, 0.5963], ["O", 0.7562, 0.2794, 0.8625], ["Si", 0.8224, 0.1282, 0.4724], ["O", 0.894, 0.4536, 0.2589], ["O", 0.7319, 0.0888, 0.5207], ["O", 0.8456, 0.9271, 0.7674], ["Si", 0.3785, 0.4715, 0.4098], ["Si", 0.4442, 0.3782, 0.2509], ["Ca", 0.6844, 0.902, 0.5615], ["Ca", 0.0688, 0.1806, 0.4089], ["O", 0.8878, 0.5881, 0.7861], ["Ca", 0.5704, 0.5644, 0.502], ["Ca", 0.659, 0.3496, 0.4611], ["Ca", 0.4357, 0.5046, 0.6693], ["Ca", 0.2155, 0.8504, 0.5897], ["O", 0.6075, 0.6454, 0.8225], ["Ca", 0.761, 0.3062, 0.703], ["O", 0.5719, 0.0149, 0.8462], ["O", 0.8484, 0.1986, 0.7897], ["Si", 0.1451, 0.5517, 0.518], ["Si", 0.4785, 0.1021, 0.7465], ["O", 0.742, 0.7208, 0.5531], ["O", 0.7323, 0.1792, 0.6285], ["O", 0.7485, 0.573, 0.4627], ["H", 0.2429, 0.3514, 0.2261], ["H", 0.6045, 0.4772, 0.1919], ["H", 0.2285, 0.5994, 0.219], ["H", 0.8822, 0.2937, 0.2537], ["H", 0.8695, 0.6953, 0.9139], ["H", 0.2645, 0.6786, 0.9171], ["H", 0.8721, 0.1264, 0.9001], ["H", 0.2432, 0.8795, 0.9015]]}, "structure_after_r2scan": {"lattice_angstrom": [[11.424, 0.0, 0.0], [-5.712, 9.894, 0.0], [0.0, 0.0, 27.288]], "sites_fractional": [["W", 0.2405, 0.6602, 0.0474], ["Se", 0.9072, 0.3269, 0.9865], ["Se", 0.9077, 0.3271, 0.1094], ["W", 0.4084, 0.9944, 0.0479], ["Se", 0.0727, 0.6601, 0.9866], ["Se", 0.0744, 0.6601, 0.1091], ["W", 0.2402, 0.1609, 0.0475], ["Se", 0.9079, 0.8285, 0.9872], ["Se", 0.9073, 0.8268, 0.109], ["W", 0.4083, 0.493, 0.0474], ["Se", 0.0734, 0.1602, 0.9863], ["Se", 0.0743, 0.1606, 0.1094], ["W", 0.574, 0.8263, 0.0478], ["Se", 0.2405, 0.4916, 0.9867], ["Se", 0.2415, 0.4935, 0.1085], ["W", 0.5736, 0.3258, 0.0476], ["Se", 0.2413, 0.9942, 0.9869], ["Se", 0.2409, 0.9943, 0.1089], ["W", 0.7406, 0.6598, 0.0477], ["Se", 0.4078, 0.3265, 0.9859], ["Se", 0.4069, 0.3261, 0.1084], ["W", 0.9077, 0.9946, 0.0481], ["Se", 0.5746, 0.6602, 0.9862], ["Se", 0.5739, 0.6594, 0.109], ["W", 0.7407, 0.1609, 0.0479], ["Se", 0.4086, 0.8283, 0.9867], ["Se", 0.407, 0.8264, 0.1089], ["W", 0.9076, 0.4932, 0.0478], ["Se", 0.5745, 0.1601, 0.9863], ["Se", 0.5742, 0.1606, 0.1094], ["W", 0.0741, 0.8269, 0.0479], ["Se", 0.7399, 0.492, 0.9866], ["Se", 0.741, 0.493, 0.1087], ["W", 0.0732, 0.326, 0.0479], ["Se", 0.7405, 0.9937, 0.9869], ["Se", 0.7403, 0.9936, 0.1091], ["O", 0.0106, 0.9752, 0.6998], ["Ca", 0.6252, 0.893, 0.3852], ["Si", 0.4908, 0.6206, 0.7765], ["Si", 0.0634, 0.2802, 0.5371], ["Ca", 0.2995, 0.2675, 0.7454], ["O", 0.1256, 0.5212, 0.218], ["Ca", 0.4559, 0.2689, 0.6062], ["Si", 0.7499, 0.2306, 0.3822], ["O", 0.1663, 0.6289, 0.5693], ["O", 0.2174, 0.1578, 0.4778], ["O", 0.9755, 0.7123, 0.5997], ["Si", 0.581, 0.165, 0.8465], ["O", 0.347, 0.6103, 0.7949], ["O", 0.7645, 0.2274, 0.443], ["O", 0.9452, 0.2385, 0.6788], ["O", 0.8327, 0.4659, 0.6387], ["O", 0.1802, 0.4331, 0.5211], ["O", 0.2027, 0.873, 0.8668], ["O", 0.4637, 0.4829, 0.7475], ["O", 0.448, 0.9539, 0.7506], ["Si", 0.9912, 0.0033, 0.758], ["Ca", 0.4976, 0.0598, 0.5169], ["Ca", 0.3171, 0.717, 0.7208], ["Ca", 0.7514, 0.8476, 0.6886], ["O", 0.4788, 0.7159, 0.5218], ["Ca", 0.3518, 0.8236, 0.8303], ["Si", 0.8825, 0.6254, 0.644], ["O", 0.4363, 0.4923, 0.3571], ["O", 0.8359, 0.0152, 0.6223], ["O", 0.4716, 0.8762, 0.4488], ["Ca", 0.3942, 0.9847, 0.385], ["O", 0.2366, 0.6451, 0.8837], ["Si", 0.4099, 0.7267, 0.4716], ["Ca", 0.8104, 0.6002, 0.3837], ["O", 0.514, 0.1774, 0.6954], ["O", 0.0703, 0.203, 0.3233], ["O", 0.137, 0.7083, 0.7678], ["O", 0.9611, 0.684, 0.6975], ["O", 0.4436, 0.6272, 0.4355], ["O", 0.1151, 0.1749, 0.5559], ["O", 0.2554, 0.1736, 0.3866], ["Ca", 0.8251, 0.7438, 0.8144], ["O", 0.9824, 0.5036, 0.4989], ["O", 0.7351, 0.3624, 0.3729], ["Si", 0.8643, 0.2652, 0.8402], ["O", 0.8077, 0.0187, 0.4341], ["O", 0.5989, 0.2817, 0.5386], ["O", 0.8602, 0.6555, 0.8822], ["O", 0.582, 0.73, 0.6267], ["O", 0.243, 0.6548, 0.4751], ["Ca", 0.2357, 0.0861, 0.8428], ["Ca", 0.7958, 0.3199, 0.5663], ["O", 0.2985, 0.2772, 0.6616], ["O", 0.0651, 0.9207, 0.5232], ["O", 0.0743, 0.448, 0.3116], ["Ca", 0.0559, 0.4699, 0.6403], ["O", 0.5499, 0.7472, 0.7379], ["Ca", 0.6656, 0.9793, 0.7768], ["Si", 0.1576, 0.7728, 0.3354], ["Ca", 0.0305, 0.3261, 0.7538], ["O", 0.4397, 0.2812, 0.2839], ["Ca", 0.5284, 0.4084, 0.8361], ["O", 0.2891, 0.3178, 0.2214], ["O", 0.3193, 0.0881, 0.7648], ["O", 0.472, 0.1963, 0.8704], ["O", 0.6234, 0.0903, 0.3641], ["O", 0.5817, 0.21, 0.7865], ["Ca", 0.1236, 0.5556, 0.3974], ["O", 0.6136, 0.7481, 0.3332], ["O", 0.2122, 0.9328, 0.3293], ["O", 0.0106, 0.4028, 0.8376], ["O", 0.0252, 0.6828, 0.3701], ["O", 0.4569, 0.918, 0.5791], ["Si", 0.0453, 0.5332, 0.2668], ["O", 0.9864, 0.3013, 0.5817], ["O", 0.3114, 0.3172, 0.8346], ["O", 0.53, 0.4951, 0.5914], ["O", 0.9732, 0.2165, 0.4869], ["O", 0.6755, 0.5545, 0.3202], ["O", 0.7497, 0.6498, 0.6478], ["O", 0.2774, 0.7602, 0.3639], ["O", 0.079, 0.1652, 0.7662], ["Si", 0.1716, 0.0768, 0.5302], ["O", 0.2679, 0.5606, 0.664], ["Ca", 0.2331, 0.4547, 0.856], ["O", 0.4767, 0.5397, 0.2663], ["Si", 0.5586, 0.5951, 0.3195], ["Si", 0.3368, 0.2134, 0.4366], ["O", 0.4398, 0.157, 0.4442], ["O", 0.8865, 0.1585, 0.875], ["O", 0.2077, 0.4111, 0.4097], ["O", 0.5687, 0.4181, 0.2104], ["Si", 0.9856, 0.6065, 0.7454], ["Si", 0.9886, 0.2797, 0.3135], ["O", 0.0467, 0.9258, 0.793], ["O", 0.9789, 0.4739, 0.7221], ["Ca", 0.504, 0.9958, 0.6562], ["O", 0.1219, 0.6916, 0.2822], ["Si", 0.8059, 0.1175, 0.6541], ["Ca", 0.0278, 0.6256, 0.854], ["Ca", 0.9065, 0.7028, 0.519], ["Si", 0.6506, 0.6475, 0.6027], ["O", 0.891, 0.2229, 0.2656], ["O", 0.2953, 0.088, 0.5631], ["Ca", 0.0768, 0.1482, 0.6431], ["Ca", 0.2245, 0.1329, 0.3076], ["O", 0.4183, 0.3838, 0.4436], ["Ca", 0.1592, 0.8955, 0.7209], ["O", 0.8986, 0.2536, 0.3647], ["O", 0.2759, 0.8454, 0.6647], ["Ca", 0.6792, 0.3791, 0.2885], ["O", 0.6997, 0.0216, 0.6967], ["Ca", 0.3734, 0.6984, 0.5969], ["O", 0.7376, 0.2764, 0.8641], ["Si", 0.8101, 0.1272, 0.4718], ["O", 0.8868, 0.4578, 0.2575], ["O", 0.7206, 0.0891, 0.5204], ["O", 0.8287, 0.9234, 0.7685], ["Si", 0.3671, 0.4748, 0.4091], ["Si", 0.44, 0.3903, 0.2472], ["Ca", 0.6712, 0.9028, 0.5623], ["Ca", 0.0595, 0.182, 0.4082], ["O", 0.8745, 0.5798, 0.7864], ["Ca", 0.56, 0.5668, 0.5017], ["Ca", 0.6528, 0.3526, 0.4611], ["Ca", 0.4202, 0.5009, 0.6677], ["Ca", 0.2041, 0.8507, 0.5897], ["O", 0.5917, 0.6358, 0.8215], ["Ca", 0.7518, 0.3047, 0.7079], ["O", 0.5562, 0.013, 0.8473], ["O", 0.8233, 0.2088, 0.7845], ["Si", 0.1326, 0.5512, 0.5175], ["Si", 0.4621, 0.1035, 0.7485], ["O", 0.7299, 0.7215, 0.5533], ["O", 0.7194, 0.1804, 0.6301], ["O", 0.738, 0.5754, 0.4624], ["H", 0.244, 0.3699, 0.2195], ["H", 0.6167, 0.5073, 0.1964], ["H", 0.2208, 0.5863, 0.2189], ["H", 0.8746, 0.2928, 0.2518], ["H", 0.8542, 0.6881, 0.9139], ["H", 0.2505, 0.6767, 0.917], ["H", 0.8074, 0.096, 0.8932], ["H", 0.2243, 0.88, 0.9013]]}, "definitions": "The barrier for holes is the channel's valence edge less the insulator's, and that for electrons is the insulator's conduction edge less the channel's. By our own rule, the glass's valence edge passes over one filled level for every 20 anions, which in oxides usually puts it 0.2 to 0.7 eV under the highest, and with nitrogen can put it further. Its conduction edge passes over up to as many empty levels that are spread over fewer than ten atoms.", "run_times": ["r²SCAN and HSE06 on the channel in our DFT code, 2 runs (3 to 12 atoms): 24 to 45 s each on 16 vCPUs (AMD EPYC, Intel Xeon).", "melt, quench and vibrations of the glass with PET-MAD, 6 runs (113 atoms): 1,828 to 2,548 s each on 4 vCPUs (AMD EPYC).", "r²SCAN relaxation of the glass in our DFT code, 6 runs (113 atoms): 233 to 663 s each on 16 vCPUs (AMD EPYC, Intel Xeon).", "levels of the glass in our DFT code, once with HSE06 and twice with dielectric-dependent PBE0, 6 runs (113 atoms): 206 to 513 s each on 16 vCPUs (AMD EPYC, Intel Xeon).", "melt and quench of the film with PET-MAD, 16 runs (144 atoms): 1,176 to 3,022 s each on 4 vCPUs (AMD EPYC, Intel Xeon).", "relaxation of the sheet on the film with PET-MAD and D3, 16 runs (180 atoms): 320 to 656 s each on 4 vCPUs (AMD EPYC, Intel Xeon).", "r²SCAN+rVV10 relaxation of the stack in our DFT code, 16 runs (180 atoms): 82 to 363 s each on 16 vCPUs (AMD EPYC, Intel Xeon)."]}